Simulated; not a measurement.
{"formula": "PdSbO4", "space_group": "I4_1md", "property": "relaxed structure and formation energy", "method": {"name": "r²SCAN", "program": "dft", "known_error": "On oxides and halides in our tests, it missed measured formation enthalpies by 0.07 eV per atom and volumes by 1% on average. Its competing phases and elements may have used one too. Put on one zero, their energies agreed within 0.13 meV per atom in nine of ten, but about one magnetic run in fifty ended in another state."}, "notes": ["A learned potential took the relaxation's first steps, and DFT finished it. No distortion of lower symmetry was looked for, except any that an order of spins or orbitals brings, so the crystal may be unstable against one.", "The values with spin–orbit coupling rest on a further run, with no atom moved and the spins started along c. All the others leave it out.", "The hull is built from a list of measured and predicted phases of these elements, in the same method. Most of those were relaxed by a learned potential and then loosely by DFT, which in a few left the potential's cell as it was.", "In our tests the cohesive energies of 22 transition metals missed by 0.4 eV per atom on average, and a compound carries its elements' errors in proportion.", "The states at the Fermi level are averaged over about 0.1 eV.", "A label such as O1 counts that element's sites, in the structure's order.", "The formation energy is relative to fcc Pd (ferromagnetic in r²SCAN, unlike the real metal; the moments lower that metal by about 10 meV per Pd atom), rhombohedral Sb and O₂ molecules.", "Our list of phases has no other structure of this formula, so none was compared.", "Without a U, r²SCAN can turn an insulating oxide or halide with moments into a metal.", "r²SCAN can give a metal moments that are too large, or that the real one lacks, and can choose the wrong order."], "values": {"formation_energy_eV_per_atom": -1.052, "energy_above_hull_meV_per_atom": 0, "cohesive_energy_eV_per_atom": 4.05, "band_gap_eV": 0.0, "states_at_fermi_level_per_eV_per_atom": 0.12, "unenhanced_sommerfeld_coefficient_mJ_per_K2_per_mol_of_atoms": 0.27, "density_g_per_cm3": 6.99, "volume_Å3_per_atom": 11.56, "magnetic_order": "ferromagnetic", "kind_of_order_is_decided_in_this_method": true, "net_moment_μB_per_formula_unit": 1.0, "formation_energy_with_spin_orbit_eV_per_atom": -1.048, "band_gap_with_spin_orbit_eV": 0.0, "states_at_fermi_level_with_spin_orbit_per_eV_per_atom": 0.12, "dimensions_of_bonding": 3, "is_polar": true, "nearest_neighbours_Å": {"Sb–O": 1.98, "Pd–O": 2.03}, "neighbours": {"Pd": "6 O (2 at 2.03, 2 at 2.05 and 2 at 2.14 Å) [PdO₆ octahedron, angles 74 to 105°]", "Sb": "6 O (2 at 1.98, 2 at 1.99 and 2 at 2.03 Å) [SbO₆ octahedron, angles 80 to 100°]", "O1": "1 Sb at 1.98 Å and 2 Pd at 2.03 and 2.05 Å", "O2": "2 Sb at 1.99 and 2.03 Å and 1 Pd at 2.14 Å"}, "shortest_distances_of_other_pairs_Å": {"Pd–Sb": 3.11, "Pd–Pd": 3.67, "Sb–Sb": 3.67}, "lowest_mixture_of_other_formulas": [{"formula": "Pd2SbO6", "space_group": "P4_2/mnm", "share_of_atoms": 0.5, "formation_energy_eV_per_atom": -0.866, "structure_is_from": "Alexandria"}, {"formula": "PdSb2O6", "space_group": "P4_2/mnm", "share_of_atoms": 0.5, "formation_energy_eV_per_atom": -1.233, "structure_is_by_analogy": true}], "energy_above_that_mixture_meV_per_atom": -2}, "structure": {"cell": {"a": 6.613, "c": 6.346}, "sites": [["Pd", "4a", 0, 0, 0], ["Sb", "4a", 0, 0, 0.4894], ["O", "8b", 0, 0.1931, 0.2518], ["O", "8b", 0, 0.1935, 0.7305]], "relaxed_in": "r²SCAN", "before_relaxation": {"source": "a calculated one from the Open Quantum Materials Database", "space_group": "I4_1md", "cell": {"a": 6.669, "c": 6.35}, "sites": [["Pd", "4a", 0, 0, 0], ["Sb", "4a", 0, 0, 0.4904], ["O", "8b", 0, 0.1929, 0.2498], ["O", "8b", 0, 0.1927, 0.7349]]}}, "notes_on_the_results": {"notes": ["Through its 6 O, Pd shares edges with 2 Sb, and corners with 4 Pd (Pd–O–Pd 128°) and 4 Sb. Through its 6 O, Sb shares edges with 2 Pd, and corners with 4 Pd and 4 Sb (Sb–O–Sb 132°).", "The relaxed crystal is itself among the listed phases, one from OQMD.", "It has no gap, as the valence and conduction bands overlap, by at least 0.54 eV.", "With spin–orbit coupling it has no gap, as the valence and conduction bands, of both spins together, overlap by at least 0.44 eV. Without it there is none, as they overlap by at least 0.50 eV. The two overlaps come from different k-points, so a change in them needn't all be the coupling's."]}, "run_times": {"relaxation_and_ground_state": ["The learned potential PET-MAD, first guess at the structure, which DFT may not use (12 atoms): 16 s on 4 vCPUs (Intel Xeon).", "r²SCAN single point, 10 runs: from 10 s (12 atoms, 192 k-points, light settings) to 2.9 min (24 atoms, 384 k-points, spin-polarised) on 4 vCPUs, summing to 8.5 min.", "r²SCAN single point, 2 runs (spin-polarised, light settings): 16 s (24 atoms, 96 k-points) and 72 s (48 atoms, 64 k-points) on 16 vCPUs.", "r²SCAN relaxation (12 atoms, 256 k-points, spin-polarised, 6 steps): 52 s on 4 vCPUs (Intel Xeon).", "r²SCAN relaxation (24 atoms, 128 k-points, spin-polarised, 7 steps): 6 s on one H100 GPU.", "r²SCAN relaxation (48 atoms, 72 k-points, spin-polarised, 10 steps): 3.1 min on 16 vCPUs (AMD EPYC).", "r²SCAN single point, 2 runs (spin-polarised, light settings): 41 s (12 atoms, 192 k-points) and 8.4 min (24 atoms, 108 k-points) on 4 vCPUs.", "r²SCAN single point with band energies (12 atoms, 768 k-points, bands at 149 k-points, spin-polarised): 4 s on one H100 GPU.", "r²SCAN single point with band energies, 2 runs (12 atoms, 768 k-points, spin-polarised): 35 s (bands at 18 k-points) and 4.2 min (bands at 466 k-points) on 4 vCPUs.", "r²SCAN single point with band energies (12 atoms, 768 k-points, bands at 13 k-points, spin-polarised): 12 s on 16 vCPUs (AMD EPYC).", "r²SCAN single point with density of states (12 atoms, 5×5×5 k-mesh, 10×10×10 k-mesh for the density of states, spin-polarised): 20 s on 4 vCPUs (AMD EPYC 9R45).", "r²SCAN+SOC single point with density of states (12 atoms, 5×5×5 k-mesh, 10×10×10 k-mesh for the density of states): 4.5 min on 4 vCPUs (Intel Xeon Platinum 8559C).", "r²SCAN+SOC single point with band energies (12 atoms, 5×5×5 k-mesh, bands at 16 k-points): 63 s on 4 vCPUs (AMD EPYC 9R45).", "Together these used 3.2 vCPU-hours and 10 s of an H100."]}}